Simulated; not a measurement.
{"formula": "MnGa", "space_group": "P4/mmm", "property": "dilute substitutional solute", "of": {"solute": "Ru"}, "method": {"name": "r²SCAN supercell, relaxed in a fixed cell and corrected for its strain", "program": "dft", "known_error": "In pure non-magnetic metals, plain r²SCAN missed 22 measured heats of solution by 0.13 eV on average and up to 0.5, 32 changes of volume by 0.6 Å³ and up to 3.8, with transition metals' the worst, and 18 bindings with a vacancy by 0.07 eV and up to 0.2, and all three heats at saturation were 0.3 to 0.7 eV too high; no compound was checked; no magnet was checked in this functional."}, "notes": ["One atom of Ru took the place of one of Mn or Ga in an antiferromagnetic supercell of 64 atoms that repeats every 10.7 Å, and the atoms were relaxed in the fixed cell. Each of two unlike sites was calculated.", "The remaining notes are on the crystal's structure and ground state.", "r²SCAN can give a metal moments that are too large, or that the real one lacks, and can choose the wrong order.", "r²SCAN's large moments on Mn made several metals' volumes over 5% too large in our tests."], "caution": "The crystal's structure or ground state is in some doubt; see the notes after the results.", "structure": {"cell": {"a": 2.78, "c": 3.654}, "sites": [["Mn", "1a", 0, 0, 0], ["Ga", "1d", 0.5, 0.5, 0.5]], "relaxed_in": "r²SCAN", "starting_structure": "a calculated one from the Materials Project"}, "values": {"replaces": "Mn", "heat_of_solution_from_its_element_eV": -0.44, "chemical_potential_of_the_replaced_atom_for_that_heat_from_its_element_eV": -0.4, "heat_of_solution_at_saturation_eV": 0.44, "change_of_volume_Å3_per_solute_atom": -0.5, "solute_moment_μB": 0.7}, "ground_state": {"method": "r²SCAN", "program": "dft", "energy_above_hull_meV_per_atom": 0, "magnetic_order": "antiferromagnetic"}, "notes_on_the_results": {"notes": ["Its heat of solution on Mn is −0.44 eV, counted from hcp Ru (space group P6_3/mmc), so dissolving it gives off heat. That is for the growth of the host that favours the solute most, with a chemical potential, counted from the element at 0 K, of −0.40 eV for Mn, in equilibrium with solid MnGa₄ from the Materials Project. The heat would be 0.09 eV on Ga, in the growth that favours each. So those differences needn't be site preferences. The Ru prefers the site of Mn to that of Ga by 0.82 eV where the host is grown poorest in Mn, and the site of Mn to that of Ga by 0.25 eV where it is poorest in Ga. At saturation the heat on Mn is 0.44 eV, with chemical potentials, counted from the elements at 0 K, of −0.59 eV for Ru and −0.11 eV for Mn, in equilibrium with solid Mn₃Ga from the Materials Project and solid RuGa₂ from the Materials Project. The higher the heat at saturation, the less dissolves.", "With the Ru on Mn, relaxing moves the nearest atoms: 8 Ga by 0.01 Å inwards; 4 Mn by 0.01 Å outwards. The Ru stays on the site, and as nearest neighbours has 8 Ga at 2.68 Å and 4 Mn at 2.79 Å. By the cell's stress and the host's bulk modulus, each atom of Ru would shrink the crystal by 0.5 Å³, or 4% of a mean atom's volume. The Ru has a moment of 0.74 μB. A real solute's may fluctuate or be screened, which this calculation can't show, and its size and heat depend on it. The cell has a net moment of 1.77 μB, against the solute's.", "On Ga the Ru would change the volume by +2.5 Å³, has next to no moment, and has 8 Mn at 2.69 Å and 4 Ga at 2.71 Å.", "No site between the atoms was calculated. Each cell was relaxed again after the Ru had been pushed 0.3 Å off its place, so that no symmetry could hold it. That gained no more than 0.02 eV. A lower form may still have been missed. Zero-point motion and the entropy of vibrations are left out.", "The remaining notes are on the crystal's structure and ground state.", "Against the structure on which the magnetic orders were first compared, the lowest one's relaxation strains the crystal by up to 3.6%."]}, "run_times": {"this_property": ["Choice of a supercell: 3 s on 16 vCPUs (AMD EPYC).", "r²SCAN single point (4 atoms, 3,072 k-points, spin-polarised): 14 s on 4 vCPUs (AMD EPYC).", "r²SCAN single point, 2 runs (4 atoms, 3,072 k-points, spin-polarised): 15 to 16 s each on 4 vCPUs (AMD EPYC).", "r²SCAN single point, 6 runs (64 atoms, spin-polarised): from 27 s (16 k-points) to 3.8 min (192 k-points) on 16 vCPUs (AMD EPYC), summing to 8.1 min.", "r²SCAN relaxation in a fixed cell, 6 runs (64 atoms, 16 k-points, spin-polarised): from 30 s (3 steps) to 2.5 min (5 steps) on 16 vCPUs (AMD EPYC), summing to 7.4 min.", "Together these used 4.2 vCPU-hours.", "Its runs, timed or not, include those on the perfect crystal, but not any shared ones behind its elements' energies and its competing phases."]}}